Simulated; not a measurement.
{"formula": "CdF2", "space_group": "Fm-3m", "property": "sound speeds, the Debye temperature, and rough estimates of the thermal conductivity", "method": {"name": "Christoffel's equation for sound, starting from the crystal as relaxed in r²SCAN", "program": "VASP 6.6.1", "run_in": "r²SCAN", "by_quantity": ["Debye temperature, longitudinal speed of sound, transverse speed of sound: r²SCAN, from the elastic constants"], "in_general": "The elastic constants, from strained cells in the ground state's own method, give the speeds and the Debye temperature. Cahill's model gives the conductivity of a glass, and Slack's formula a rough one for the crystal, with no scattering calculated and the anharmonicity guessed from Poisson's ratio. In our test on 51 measured crystals, with r²SCAN's elastic constants, Slack's was typically off by a factor of 2.6, either way. The ground state's own program gives the stresses. Our own scripts fit the elastic constants to them, and apply the published formulas."}, "values": {"longitudinal_sound_speed_of_a_polycrystal_in_km/s": 5.01, "shear_sound_speed_of_a_polycrystal_in_km/s": 2.33, "Debye_mean_of_the_sound_speeds_in_km/s": 2.59, "highest_sound_speed_in_any_direction_in_km/s": 5.48, "lowest_sound_speed_in_any_direction_in_km/s": 1.95, "acoustic_impedance_of_a_polycrystal_in_MRayl": 31.9, "Debye_temperature_from_the_elastic_constants_in_K": 327, "least_lattice_thermal_conductivity_at_300_K_by_Cahill's_model_in_W/(m_K)": 0.87, "lattice_thermal_conductivity_at_300_K_by_Slack's_formula_in_W/(m_K)": 4.0}, "structure": {"cell": {"a": 5.389}, "sites": [["Cd", "4a", 0, 0, 0], ["F", "8c", 0.25, 0.25, 0.25]], "relaxed_in": "r²SCAN", "starting_structure": "a measured one from the Crystallography Open Database"}, "notes_on_the_results": {"notes": ["Sound, from the elastic constants by VASP's r²SCAN: in a polycrystal 5.01 km/s lengthwise and 2.33 in shear, from a bulk modulus of 114 GPa, a shear modulus of 34.7 GPa and a density of 6.38 g/cm³. Its acoustic impedance is 31.9 MRayl.", "The three waves' speeds in km/s are 5.48, 1.95 and 1.95 along a. Over all directions they range from 1.95 to 5.48.", "Debye temperature: 327 K, from a mean speed of 2.59 km/s, which is over the single crystal's directions and weights the slowest waves most.", "Cahill's model gives 0.87 W/(m K) at 300 K for the conductivity that its lattice would have as a glass, which is roughly the least that it could have.", "Slack's formula gives 4 W/(m K) at 300 K, for 3 atoms in the primitive cell and a Grüneisen parameter of 2.23, which is only guessed from Poisson's ratio, 0.36. No scattering of phonons was calculated."]}, "run_times": {"this_calculation": ["The learned potential PET-OMat, finite-difference Hessian to precondition DFT's relaxation, 2 runs (3 atoms): 11 s each on 4 vCPUs (AMD EPYC).", "VASP, r²SCAN relaxation in a fixed cell for the elastic constants, 2 runs (3 atoms, 432 k-points, 2 steps): 48 to 52 s each on 4 vCPUs (AMD EPYC).", "Together these used 8.1 vCPU-minutes."]}}